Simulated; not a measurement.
{"formula": "FeI2", "space_group": "C2/m", "property": "electronic permittivity and Born charges", "method": {"name": "HSE06 perturbation theory, with the ions held, on the structure from r²SCAN+U+rVV10 (U = 2.5 eV on Fe), in its magnetic order and averaged over that order's domains", "program": "dft", "known_error": "In our tests of HSE06 on 15 magnetic insulators, beside four in which it gave no value or didn't finish, the electronic permittivity was typically 6% from the measured one, and no crystal's mean error was much over 10%, except in two compounds of Eu, whose values were 20 and 51% too high, but no tested crystal was made of layers or chains."}, "notes": ["The indices and the reflectance, at normal incidence, hold well below the gap and above the vibrations, and the polarisability is by Clausius and Mossotti's relation. A single permittivity is a mean over directions, and the single index and the reflectance follow from the mean electronic permittivity. The principal indices are listed lowest first, and the birefringence is their spread.", "Tensors have x along a and y in the plane of a and b, and a Born tensor is that of the atom at its site's listed position, with a row for each direction of the field.", "The structure's stability wasn't tested in HSE06.", "The values leave out spin–orbit coupling.", "The remaining notes are on the crystal's structure and ground state.", "In our tests on five chlorides and bromides, the gap in r²SCAN with a U was up to 1.5 eV too narrow.", "With spin–orbit coupling a gap in r²SCAN+U+rVV10 is usually too narrow, so it needn't be nearer the real one than the gap without.", "r²SCAN+U+rVV10 can choose the wrong magnetic order, or give one to a crystal that really has none.", "With a U, an order of the d orbitals can distort a crystal far more than it really does."], "caution": "The crystal's structure or ground state is in some doubt; see the notes after the results.", "structure": {"cell": {"a": 6.956, "b": 4.119, "c": 6.773, "beta": 90.5}, "sites": [["Fe", "2a", 0, 0, 0], ["I", "4i", 0.3326, 0, 0.2397]], "relaxed_in": "r²SCAN+U+rVV10 (U = 2.5 eV on Fe)", "starting_structure": "a calculated one from the Materials Project"}, "values": {"electronic_permittivity": 4.88, "refractive_index": 2.21, "principal_refractive_indices": [2.037, 2.254, 2.325], "birefringence": 0.288, "reflectance_below_the_gap": 0.142, "electronic_polarisability_Å3_per_formula_unit": 13.1, "electronic_permittivity_tensor": [[5.4, 0, 0.1], [0, 5.08, 0], [0.1, 0, 4.16]], "born_charges_e": [{"site": "Fe", "mean": 2.23, "tensor": [[2.87, 0, 0.17], [0, 2.42, 0], [0.15, 0, 1.39]]}, {"site": "I", "mean": -1.11, "tensor": [[-1.44, 0, -0.09], [0, -1.21, 0], [-0.08, 0, -0.7]]}]}, "ground_state": {"method": "r²SCAN+U+rVV10", "program": "dft", "energy_above_hull_meV_per_atom": 0, "magnetic_order": "antiferromagnetic"}, "notes_on_the_results": {"notes": ["Light that passes straight through the layers has indices of 2.254 and 2.323, which differ by 0.069.", "The remaining notes are on the crystal's structure and ground state.", "The crystal's relaxation began in space group P-3m1 with 3 atoms in the primitive cell, and didn't keep that symmetry.", "An estimate puts this formula's other structure higher. It rests on a stored DFT result in the DFT code's r²SCAN+U, shifted by a fit to the scale of the DFT code's r²SCAN+U+rVV10. Only the shift depends on a structure that a learned potential relaxed.", "In rougher runs, whose k-points may differ, another magnetic order lies only 1.5 meV per Fe below the one that is given, and has a gap in r²SCAN+U+rVV10 that is about 0.4 eV narrower."]}, "run_times": {"this_property": ["HSE06 single point (6 atoms, 36 k-points, spin-polarised): 2.9 h on 16 vCPUs (AMD EPYC).", "HSE06 DFPT permittivity and Born charges with their ground state (6 atoms, 36 k-points, further k-points of its own for the field's response, spin-polarised): 11 min on 32 vCPUs (Intel Xeon).", "Together these used 52 vCPU-hours."]}}